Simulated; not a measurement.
{"formula": "Sb5O7I", "space_group": "P2_1/c", "property": "the gap and the moments in a hybrid functional", "method": {"name": "a hybrid functional, starting from the crystal as relaxed in r²SCAN+rVV10", "program": "dft", "settings": {"hybrid": "r2SCAN0"}, "run_in": "r²SCAN0", "as_run": ["The DFT code calculated the crystal as relaxed in r²SCAN+rVV10, with no atom moved, in r²SCAN0, which has 25% exact exchange at every range, with the rest of exchange and correlation from r²SCAN."], "in_general": "Bands and any moments are made self-consistent in the hybrid from the ground state's magnetic order, with atoms held and without spin–orbit coupling. The less a crystal screens, the more exact exchange it needs. In our tests against 125 nonmagnetic solids' measured gaps, HSE06 was mostly nearer where PBE0 gave under 5 eV, which averaged 0.5 too wide. PBE0 was nearer above. Beyond 6.5 eV both fell short. The DFT code gives the levels and the moments, and our own scripts find the band edges among them.", "caveats": ["Spin–orbit coupling, which is left out, may narrow this gap. In our tests on 207 iodides, pooled over methods from PBE and r²SCAN to hybrids and G₀W₀, it took 0.2 eV off the gap in the median, and up to 0.5."]}, "notes": ["The DFT code calculated the crystal as relaxed in r²SCAN+rVV10, with no atom moved, in r²SCAN0, which has 25% exact exchange at every range, with the rest of exchange and correlation from r²SCAN."], "structure": {"cell": {"a": 6.77, "b": 12.652, "c": 13.475, "beta": 121.19}, "sites": [["Sb", "4e", 0.0424, 0.2363, 0.0963], ["Sb", "4e", 0.3268, 0.241, 0.4332], ["Sb", "4e", 0.3263, 0.5506, 0.0814], ["Sb", "4e", 0.3308, 0.548, 0.5721], ["Sb", "4e", 0.3441, 0.7438, 0.2581], ["O", "4e", 0.0189, 0.6116, 0.5025], ["O", "4e", 0.102, 0.6709, 0.0418], ["O", "4e", 0.3383, 0.2479, 0.5869], ["O", "4e", 0.3964, 0.6681, 0.4948], ["O", "4e", 0.4578, 0.633, 0.7147], ["O", "4e", 0.4754, 0.6164, 0.004], ["O", "4e", 0.4804, 0.1383, 0.2766], ["I", "4e", 0.0318, 0.0051, 0.7446]], "relaxed_in": "r²SCAN+rVV10", "starting_structure": "a measured one from the Crystallography Open Database"}, "values": {"band_gap_by_r²SCAN0_in_eV": 4.5}, "notes_on_the_results": {"notes": ["Band gap (r²SCAN0): 4.50 eV, direct, at Γ. Spin–orbit coupling, which is left out, may narrow this gap. In our tests on 207 iodides, pooled over methods from PBE and r²SCAN to hybrids and G₀W₀, it took 0.2 eV off the gap in the median, and up to 0.5. r²SCAN+rVV10's own gap is 2.98 eV, and direct."]}, "run_times": {"this_calculation": ["r²SCAN0 single point with band energies (52 atoms, 6 k-points, bands at 7 k-points): 2.3 min on 32 vCPUs (AMD EPYC)."]}}